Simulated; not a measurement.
{"formula": "RbBr", "space_group": "Fm-3m", "property": "phonon spectrum", "method": {"name": "harmonic phonons by finite displacements in r²SCAN+rVV10", "program": "The DFT code for the forces and phonopy 4.13 for the interpolation, with our own scripts for the force constants and sums", "known_error": "In our tests of r²SCAN on insulators without moments, the highest optical frequency at Γ, without any longitudinal shift, was typically 1.3% from the measured one (91 crystals) and the entropy at 298 K 1.2% (62), with nine in ten within about 6 and 4%, but one soft polar mode was 30% too low."}, "notes": ["The force constants are from frozen waves at 11 distinct wavevectors, on a superlattice that is at least 23 Å across.", "The LO–TO splitting is from Born charges and ε∞ found by perturbation theory with r²SCAN.", "The optical frequencies at Γ are without the shift of the longitudinal modes.", "The sums over the modes are given whether or not the crystal survives to each temperature, and leave out anharmonicity and thermal expansion.", "An instability between the calculated wavevectors could be missed, as could a weak one to a uniform strain.", "The Debye temperature is that of a Debye spectrum with the same mean frequency, and can lie far from the usual one, which rests on the sound waves.", "The dispersion's lines are in the reciprocal axes of the conventional cell, and run from Γ up to the wave that doubles the primitive cell. A point with * is interpolated, which is least sure for the lowest branches, and can make a real mode imaginary. At ζ = 0 the longitudinal modes have their shift for that direction.", "The remaining notes are on the crystal's structure and ground state.", "The gap of a halide in r²SCAN+rVV10 is typically 25 to 35% too narrow, by our tests."], "values": {"has_imaginary_modes": false, "highest_frequency_cm-1": 130, "optical_frequencies_at_gamma_cm-1": [96, 96, 96], "highest_longitudinal_frequency_at_gamma_cm-1": 130, "frequencies_at_zone_boundary_cm-1": {"X": [30, 30, 57, 98, 98, 101], "L": [69, 69, 74, 74, 91, 97]}, "dispersion_cm-1": {"(ζ, 0, 0)": {"ζ = 0": [0, 0, 0, 96, 96, 130], "ζ = 1/4*": [12, 12, 40, 96, 96, 123], "ζ = 1/2": [22, 22, 73, 97, 97, 101], "ζ = 3/4*": [28, 28, 73, 94, 98, 98], "ζ = 1": [30, 30, 57, 98, 98, 101]}, "(ζ, ζ, 0)": {"ζ = 0": [0, 0, 0, 96, 96, 130], "ζ = 1/4": [18, 39, 45, 90, 96, 121], "ζ = 1/2": [37, 69, 74, 80, 97, 98], "ζ = 3/4": [47, 52, 60, 91, 96, 100], "ζ = 1": [30, 30, 57, 98, 98, 101]}, "(ζ, ζ, ζ)": {"ζ = 0": [0, 0, 0, 96, 96, 130], "ζ = 1/8*": [21, 21, 26, 94, 94, 128], "ζ = 1/4*": [40, 40, 51, 90, 90, 121], "ζ = 3/8*": [57, 57, 74, 82, 82, 110], "ζ = 1/2": [69, 69, 74, 74, 91, 97]}}, "density_of_states": {"bin_width_cm-1": 10, "percent_of_modes": [0, 1, 3, 7, 9, 11, 9, 10, 13, 28, 5, 2, 1, 0]}, "mean_frequency_cm-1": 74, "mean_frequency_by_element_cm-1": {"Rb": 73, "Br": 74}, "debye_temperature_of_the_mean_frequency_K": 142, "widest_gap_cm-1": 0, "zero_point_energy_meV_per_atom": 13.7, "vibrational_free_energy_meV_per_atom": {"50 K": 11, "100 K": 1, "200 K": -36, "298 K": -85, "600 K": -279, "1000 K": -598}, "vibrational_entropy_J_per_K_mol_atoms": {"50 K": 12.4, "100 K": 26.5, "200 K": 42.8, "298 K": 52.6, "600 K": 69.9, "1000 K": 82.7}, "isochoric_heat_capacity_J_per_K_mol_atoms": {"50 K": 17.2, "100 K": 22.5, "200 K": 24.3, "298 K": 24.7, "600 K": 24.9, "1000 K": 24.9}, "isochoric_specific_heat_at_298_K_J_per_g_K": 0.298, "mean_on_site_force_constant_N_per_m": {"Rb": 30, "Br": 29}, "rms_displacement_along_one_axis_at_298_K_Å": {"Rb": 0.173, "Br": 0.176}, "rms_displacement_along_one_axis_at_0_K_Å": {"Rb": 0.057, "Br": 0.058}}, "measured": ["The measured heat capacity is 26.4 J/(K·mol of atoms), at 298 K (quoted by the CRC Handbook of Chemistry and Physics, 2000).", "The measured standard entropy is 55 J/(K·mol of atoms), at 298 K (quoted by the CRC Handbook of Chemistry and Physics, 2000).", "The measured highest infrared-active phonon that isn't an LO mode is 88 cm⁻¹, by far-infrared transmission, on a film (Fuller, thesis, 1965).", "A measured heat capacity is at constant pressure, and so tends to lie above one at constant volume. It also includes any share of the spins and of the conduction electrons.", "A measured entropy includes any share of the spins and of the conduction electrons, and what expansion adds, which a value at a fixed volume leaves out.", "A measured frequency includes anharmonicity, which a harmonic one leaves out, and a mode that the measurement doesn't see can lie higher.", "Measured: Debye temperature 130 K (calorimetric, fit at T near theta/2).", "Measured: Debye temperature 135 K (calorimetric).", "Measured: heat capacity 12.68 cal/(mol K) (298 K).", "Measured: heat capacity 52.8 J/(mol K) (298.15 K).", "Measured: heat capacity 52.8 J/(mol K) (fcc, 298 K).", "Measured: standard entropy 54.14 J/(K·mol of atoms) (298 K).", "Measured: standard entropy 110 J/(mol K) (298 K).", "Measured: zone-centre LO phonon 127 cm⁻¹ (infrared reflectivity oscillator fit)."], "structure": {"cell": {"a": 6.847}, "sites": [["Rb", "4a", 0, 0, 0], ["Br", "4b", 0.5, 0.5, 0.5]], "relaxed_in": "r²SCAN+rVV10", "starting_structure": "a measured one from the Crystallography Open Database"}, "ground_state": {"method": "r²SCAN+rVV10", "program": "dft", "energy_above_hull_meV_per_atom": 0, "magnetic_order": "none"}, "notes_on_the_results": {"notes": ["The zone's boundary is listed only where a wave doubles the cell. The softest mode there has 50% of its kinetic energy on Rb and 50% on Br, and moves the atoms mostly across the wavevector.", "The spectrum has no gap wider than 6 cm⁻¹."]}, "run_times": {"this_property": ["r²SCAN+rVV10 single point, 17 runs: from 5 s (2 atoms, 128 k-points) to 25 s (16 atoms, 16 k-points) on 4 vCPUs (AMD EPYC), summing to 4.4 min.", "r²SCAN DFPT permittivity and Born charges with their ground state (2 atoms, 5×5×5 k-mesh, further k-points of its own for the field's response): 8 s on 4 vCPUs (AMD EPYC).", "phonopy, phonon spectrum and thermal properties from given force constants (2 atoms): 2 s on 4 vCPUs (Intel Xeon).", "phonopy, phonon density of states from given force constants (2 atoms): 3 s on 4 vCPUs (Intel Xeon).", "phonopy, phonon dispersion from given force constants (2 atoms): 2 s on 4 vCPUs (Intel Xeon).", "Together these used 19 vCPU-minutes."]}}